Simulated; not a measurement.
{"formula": "Ag4HgGe2S7", "space_group": "Cc", "property": "infrared spectrum", "method": {"name": "r²SCAN, from the harmonic vibrations at Γ and the Born charges", "program": "dft", "known_error": "In our tests of r²SCAN on 200 measured infrared and Raman lines of 41 crystals, half of the frequencies were within 1.6% and nine in ten within 7%, soft ones worst, but no intensity was compared with a measurement."}, "notes": ["By symmetry, the optical modes are 40A′ + 41A″, seen in both Raman and infrared spectra.", "Only a few kinds of bond are examined in naming a mode's motion, so it may also stretch others.", "The lines are at their harmonic, transverse frequencies. Stability away from Γ wasn't calculated. Intensities are areas, averaged over directions and for a mole of the formula as it's written. A relative one has the largest as 100. Brackets give the direction of the field that is absorbed. Only the main shares of the kinetic energy are given.", "The values leave out spin–orbit coupling.", "The remaining notes are on the crystal's structure and ground state.", "r²SCAN puts Cu's and Ag's filled d levels too high, so such a compound's gap is typically 0.6 to 1.1 eV too narrow, and can close."], "values": {"infrared_active_lines": 81, "strongest_line_cm-1": 229, "its_intensity_km_per_mol": 381, "total_intensity_km_per_mol": 3603, "highest_polar_longitudinal_frequency_cm-1": 422, "lines": [{"frequency_cm-1": 22, "symmetry": "A″ (∥ b)", "relative_intensity": 2, "raman_active": true, "kinetic_energy": "Ag 56%, Hg 31%"}, {"frequency_cm-1": 23, "symmetry": "A′ (⊥ b)", "relative_intensity": 2, "raman_active": true, "kinetic_energy": "Ag 55%, Hg 32%"}, {"frequency_cm-1": 24, "symmetry": "A′ (⊥ b)", "relative_intensity": 0, "raman_active": true, "kinetic_energy": "Hg 56%, Ag 34%"}, {"frequency_cm-1": 27, "symmetry": "A″ (∥ b)", "relative_intensity": 0, "raman_active": true, "kinetic_energy": "Hg 63%, Ag 28%"}, {"frequency_cm-1": 32, "symmetry": "A″ (∥ b)", "relative_intensity": 0, "raman_active": true, "kinetic_energy": "Hg 45%, Ag 43%"}, {"frequency_cm-1": 32, "symmetry": "A′ (⊥ b)", "relative_intensity": 0, "raman_active": true, "kinetic_energy": "Ag 74%, Hg 17%"}, {"frequency_cm-1": 33, "symmetry": "A′ (⊥ b)", "relative_intensity": 0, "raman_active": true, "kinetic_energy": "Ag 67%, Hg 22%"}, {"frequency_cm-1": 33, "symmetry": "A″ (∥ b)", "relative_intensity": 0, "raman_active": true, "kinetic_energy": "Ag 80%"}, {"frequency_cm-1": 34, "symmetry": "A″ (∥ b)", "relative_intensity": 0, "raman_active": true, "kinetic_energy": "Ag 87%"}, {"frequency_cm-1": 37, "symmetry": "A″ (∥ b)", "relative_intensity": 0, "raman_active": true, "kinetic_energy": "Ag 74%"}, {"frequency_cm-1": 38, "symmetry": "A′ (⊥ b)", "relative_intensity": 0, "raman_active": true, "kinetic_energy": "Ag 79%"}, {"frequency_cm-1": 39, "symmetry": "A′ (⊥ b)", "relative_intensity": 2, "raman_active": true, "kinetic_energy": "Ag 66%, Hg 22%"}, {"frequency_cm-1": 40, "symmetry": "A″ (∥ b)", "relative_intensity": 0, "raman_active": true, "kinetic_energy": "Ag 71%, Hg 18%"}, {"frequency_cm-1": 43, "symmetry": "A′ (⊥ b)", "relative_intensity": 0, "raman_active": true, "kinetic_energy": "Ag 85%"}, {"frequency_cm-1": 45, "symmetry": "A″ (∥ b)", "relative_intensity": 0, "raman_active": true, "kinetic_energy": "Ag 82%"}, {"frequency_cm-1": 48, "symmetry": "A′ (⊥ b)", "relative_intensity": 2, "raman_active": true, "kinetic_energy": "Ag 78%"}, {"frequency_cm-1": 52, "symmetry": "A″ (∥ b)", "relative_intensity": 1, "raman_active": true, "kinetic_energy": "Ag 76%"}, {"frequency_cm-1": 53, "symmetry": "A′ (⊥ b)", "relative_intensity": 1, "raman_active": true, "kinetic_energy": "Ag 69%, Hg 20%"}, {"frequency_cm-1": 56, "symmetry": "A″ (∥ b)", "relative_intensity": 0, "raman_active": true, "kinetic_energy": "Ag 58%, Hg 21%"}, {"frequency_cm-1": 59, "symmetry": "A″ (∥ b)", "relative_intensity": 0, "raman_active": true, "kinetic_energy": "Ag 75%"}, {"frequency_cm-1": 59, "symmetry": "A′ (⊥ b)", "relative_intensity": 0, "raman_active": true, "kinetic_energy": "Ag 72%, Hg 17%"}, {"frequency_cm-1": 63, "symmetry": "A′ (⊥ b)", "relative_intensity": 0, "raman_active": true, "kinetic_energy": "Ag 69%, Hg 16%"}, {"frequency_cm-1": 65, "symmetry": "A″ (∥ b)", "relative_intensity": 0, "raman_active": true, "kinetic_energy": "Ag 76%"}, {"frequency_cm-1": 67, "symmetry": "A′ (⊥ b)", "relative_intensity": 0, "raman_active": true, "kinetic_energy": "Ag 67%, Ge 19%"}, {"frequency_cm-1": 72, "symmetry": "A″ (∥ b)", "relative_intensity": 1, "raman_active": true, "kinetic_energy": "Ag 74%"}, {"frequency_cm-1": 75, "symmetry": "A′ (⊥ b)", "relative_intensity": 0, "raman_active": true, "kinetic_energy": "Ag 76%"}, {"frequency_cm-1": 83, "symmetry": "A″ (∥ b)", "relative_intensity": 0, "raman_active": true, "kinetic_energy": "Ag 79%"}, {"frequency_cm-1": 100, "symmetry": "A′ (⊥ b)", "relative_intensity": 17, "raman_active": true, "kinetic_energy": "Ge 36%, Ag 32%, S 25%"}, {"frequency_cm-1": 102, "symmetry": "A″ (∥ b)", "relative_intensity": 32, "raman_active": true, "kinetic_energy": "Ag 35%, S 29%, Ge 27%"}, {"frequency_cm-1": 111, "symmetry": "A″ (∥ b)", "relative_intensity": 1, "raman_active": true, "kinetic_energy": "Ge 55%, S 27%"}, {"frequency_cm-1": 118, "symmetry": "A′ (⊥ b)", "relative_intensity": 16, "raman_active": true, "kinetic_energy": "Ag 38%, Ge 34%, S 23%"}, {"frequency_cm-1": 120, "symmetry": "A′ (⊥ b)", "relative_intensity": 3, "raman_active": true, "kinetic_energy": "Ge 41%, S 31%, Ag 25%"}, {"frequency_cm-1": 121, "symmetry": "A″ (∥ b)", "relative_intensity": 0, "raman_active": true, "kinetic_energy": "Ge 53%, S 31%", "motion": "shifts Ge₂S₇ groups"}, {"frequency_cm-1": 126, "symmetry": "A′ (⊥ b)", "relative_intensity": 0, "raman_active": true, "kinetic_energy": "Ge 52%, S 32%"}, {"frequency_cm-1": 130, "symmetry": "A″ (∥ b)", "relative_intensity": 0, "raman_active": true, "kinetic_energy": "Ge 49%, S 28%, Ag 21%"}, {"frequency_cm-1": 130, "symmetry": "A″ (∥ b)", "relative_intensity": 0, "raman_active": true, "kinetic_energy": "Ge 44%, S 30%, Ag 24%"}, {"frequency_cm-1": 134, "symmetry": "A′ (⊥ b)", "relative_intensity": 2, "raman_active": true, "kinetic_energy": "Ge 41%, Ag 34%, S 25%"}, {"frequency_cm-1": 156, "symmetry": "A′ (⊥ b)", "relative_intensity": 2, "raman_active": true, "kinetic_energy": "Ge 61%, S 35%", "motion": "bends Ge₂S₇ groups"}, {"frequency_cm-1": 165, "symmetry": "A″ (∥ b)", "relative_intensity": 0, "raman_active": true, "kinetic_energy": "Ge 56%, S 31%", "motion": "bends Ge₂S₇ groups"}, {"frequency_cm-1": 180, "symmetry": "A″ (∥ b)", "relative_intensity": 4, "raman_active": true, "kinetic_energy": "S 83%", "motion": "bends Ge₂S₇ groups"}, {"frequency_cm-1": 182, "symmetry": "A′ (⊥ b)", "relative_intensity": 0, "raman_active": true, "kinetic_energy": "S 79%", "motion": "bends Ge₂S₇ groups"}, {"frequency_cm-1": 190, "symmetry": "A′ (⊥ b)", "relative_intensity": 3, "raman_active": true, "kinetic_energy": "S 89%", "motion": "bends Ge₂S₇ groups"}, {"frequency_cm-1": 195, "symmetry": "A″ (∥ b)", "relative_intensity": 0, "raman_active": true, "kinetic_energy": "S 90%", "motion": "stretches Ag–S"}, {"frequency_cm-1": 198, "symmetry": "A′ (⊥ b)", "relative_intensity": 7, "raman_active": true, "kinetic_energy": "S 90%", "motion": "bends Ge₂S₇ groups"}, {"frequency_cm-1": 198, "symmetry": "A″ (∥ b)", "relative_intensity": 13, "raman_active": true, "kinetic_energy": "S 88%", "motion": "bends Ge₂S₇ groups"}, {"frequency_cm-1": 208, "symmetry": "A″ (∥ b)", "relative_intensity": 11, "raman_active": true, "kinetic_energy": "S 84%", "motion": "bends Ge₂S₇ groups"}, {"frequency_cm-1": 208, "symmetry": "A′ (⊥ b)", "relative_intensity": 28, "raman_active": true, "kinetic_energy": "S 82%", "motion": "bends Ge₂S₇ groups"}, {"frequency_cm-1": 215, "symmetry": "A″ (∥ b)", "relative_intensity": 6, "raman_active": true, "kinetic_energy": "S 86%", "motion": "bends Ge₂S₇ groups"}, {"frequency_cm-1": 218, "symmetry": "A′ (⊥ b)", "relative_intensity": 18, "raman_active": true, "kinetic_energy": "S 88%", "motion": "bends Ge₂S₇ groups"}, {"frequency_cm-1": 225, "symmetry": "A″ (∥ b)", "relative_intensity": 3, "raman_active": true, "kinetic_energy": "S 89%", "motion": "bends Ge₂S₇ groups"}, {"frequency_cm-1": 229, "symmetry": "A′ (⊥ b)", "relative_intensity": 100, "raman_active": true, "kinetic_energy": "S 82%", "motion": "bends Ge₂S₇ groups"}, {"frequency_cm-1": 233, "symmetry": "A″ (∥ b)", "relative_intensity": 22, "raman_active": true, "kinetic_energy": "S 85%", "motion": "bends Ge₂S₇ groups"}, {"frequency_cm-1": 237, "symmetry": "A′ (⊥ b)", "relative_intensity": 5, "raman_active": true, "kinetic_energy": "S 88%", "motion": "bends Ge₂S₇ groups"}, {"frequency_cm-1": 237, "symmetry": "A″ (∥ b)", "relative_intensity": 1, "raman_active": true, "kinetic_energy": "S 87%", "motion": "bends Ge₂S₇ groups"}, {"frequency_cm-1": 240, "symmetry": "A′ (⊥ b)", "relative_intensity": 5, "raman_active": true, "kinetic_energy": "S 92%", "motion": "bends Ge₂S₇ groups"}, {"frequency_cm-1": 242, "symmetry": "A″ (∥ b)", "relative_intensity": 2, "raman_active": true, "kinetic_energy": "S 89%", "motion": "bends Ge₂S₇ groups"}, {"frequency_cm-1": 242, "symmetry": "A′ (⊥ b)", "relative_intensity": 0, "raman_active": true, "kinetic_energy": "S 95%", "motion": "bends Ge₂S₇ groups"}, {"frequency_cm-1": 253, "symmetry": "A′ (⊥ b)", "relative_intensity": 23, "raman_active": true, "kinetic_energy": "S 87%", "motion": "bends Ge₂S₇ groups"}, {"frequency_cm-1": 254, "symmetry": "A″ (∥ b)", "relative_intensity": 3, "raman_active": true, "kinetic_energy": "S 90%", "motion": "bends Ge₂S₇ groups"}, {"frequency_cm-1": 259, "symmetry": "A′ (⊥ b)", "relative_intensity": 4, "raman_active": true, "kinetic_energy": "S 94%", "motion": "bends Ge₂S₇ groups"}, {"frequency_cm-1": 261, "symmetry": "A″ (∥ b)", "relative_intensity": 10, "raman_active": true, "kinetic_energy": "S 93%", "motion": "bends Ge₂S₇ groups"}, {"frequency_cm-1": 265, "symmetry": "A″ (∥ b)", "relative_intensity": 0, "raman_active": true, "kinetic_energy": "S 92%", "motion": "bends Ge₂S₇ groups"}, {"frequency_cm-1": 265, "symmetry": "A′ (⊥ b)", "relative_intensity": 16, "raman_active": true, "kinetic_energy": "S 88%", "motion": "bends Ge₂S₇ groups"}, {"frequency_cm-1": 266, "symmetry": "A′ (⊥ b)", "relative_intensity": 17, "raman_active": true, "kinetic_energy": "S 92%", "motion": "bends Ge₂S₇ groups"}, {"frequency_cm-1": 276, "symmetry": "A″ (∥ b)", "relative_intensity": 2, "raman_active": true, "kinetic_energy": "S 93%", "motion": "bends Ge₂S₇ groups"}, {"frequency_cm-1": 303, "symmetry": "A″ (∥ b)", "relative_intensity": 0, "raman_active": true, "kinetic_energy": "S 85%", "motion": "stretches Ge–S"}, {"frequency_cm-1": 304, "symmetry": "A′ (⊥ b)", "relative_intensity": 46, "raman_active": true, "kinetic_energy": "S 84%, Ge 15%", "motion": "stretches Ge–S"}, {"frequency_cm-1": 330, "symmetry": "A″ (∥ b)", "relative_intensity": 8, "raman_active": true, "kinetic_energy": "S 82%, Ge 17%", "motion": "stretches Ge–S"}, {"frequency_cm-1": 334, "symmetry": "A′ (⊥ b)", "relative_intensity": 77, "raman_active": true, "kinetic_energy": "S 85%", "motion": "stretches Ge–S antisymmetrically"}, {"frequency_cm-1": 345, "symmetry": "A′ (⊥ b)", "relative_intensity": 62, "raman_active": true, "kinetic_energy": "S 87%", "motion": "stretches Ge–S"}, {"frequency_cm-1": 346, "symmetry": "A″ (∥ b)", "relative_intensity": 0, "raman_active": true, "kinetic_energy": "S 95%", "motion": "stretches Ge–S"}, {"frequency_cm-1": 354, "symmetry": "A″ (∥ b)", "relative_intensity": 17, "raman_active": true, "kinetic_energy": "S 81%, Ge 18%", "motion": "stretches Ge–S"}, {"frequency_cm-1": 357, "symmetry": "A′ (⊥ b)", "relative_intensity": 2, "raman_active": true, "kinetic_energy": "S 82%, Ge 18%", "motion": "stretches Ge–S"}, {"frequency_cm-1": 367, "symmetry": "A′ (⊥ b)", "relative_intensity": 56, "raman_active": true, "kinetic_energy": "S 68%, Ge 32%", "motion": "stretches Ge–S antisymmetrically"}, {"frequency_cm-1": 371, "symmetry": "A″ (∥ b)", "relative_intensity": 76, "raman_active": true, "kinetic_energy": "S 67%, Ge 32%", "motion": "stretches Ge–S antisymmetrically"}, {"frequency_cm-1": 378, "symmetry": "A′ (⊥ b)", "relative_intensity": 57, "raman_active": true, "kinetic_energy": "S 72%, Ge 28%", "motion": "stretches Ge–S antisymmetrically"}, {"frequency_cm-1": 389, "symmetry": "A″ (∥ b)", "relative_intensity": 13, "raman_active": true, "kinetic_energy": "S 68%, Ge 32%", "motion": "stretches Ge–S antisymmetrically"}, {"frequency_cm-1": 394, "symmetry": "A′ (⊥ b)", "relative_intensity": 36, "raman_active": true, "kinetic_energy": "S 77%, Ge 23%", "motion": "stretches Ge–S"}, {"frequency_cm-1": 400, "symmetry": "A″ (∥ b)", "relative_intensity": 36, "raman_active": true, "kinetic_energy": "S 73%, Ge 27%", "motion": "stretches Ge–S"}, {"frequency_cm-1": 410, "symmetry": "A′ (⊥ b)", "relative_intensity": 32, "raman_active": true, "kinetic_energy": "S 67%, Ge 33%", "motion": "stretches Ge–S antisymmetrically"}, {"frequency_cm-1": 415, "symmetry": "A″ (∥ b)", "relative_intensity": 33, "raman_active": true, "kinetic_energy": "S 66%, Ge 33%", "motion": "stretches Ge–S antisymmetrically"}]}, "structure": {"cell": {"a": 17.621, "b": 6.818, "c": 10.585, "beta": 92.79}, "sites": [["Ag", "4a", 0, 0.1067, 0], ["Ag", "4a", 0.0644, 0.2815, 0.3645], ["Ag", "4a", 0.2144, 0.3136, 0.0716], ["Ag", "4a", 0.2775, 0.1711, 0.4555], ["Hg", "4a", 0.4293, 0.1648, 0.186], ["Ge", "4a", 0.1385, 0.179, 0.7119], ["Ge", "4a", 0.3487, 0.3291, 0.7844], ["S", "4a", 0.0495, 0.3299, 0.8215], ["S", "4a", 0.1074, 0.1254, 0.1683], ["S", "4a", 0.1638, 0.3384, 0.5404], ["S", "4a", 0.2439, 0.1703, 0.8556], ["S", "4a", 0.3147, 0.3594, 0.2522], ["S", "4a", 0.3902, 0.1855, 0.6122], ["S", "4a", 0.4342, 0.2882, 0.9418]], "relaxed_in": "r²SCAN", "starting_structure": "a calculated one from the Materials Project"}, "ground_state": {"method": "r²SCAN", "program": "dft", "energy_above_hull_meV_per_atom": 3, "magnetic_order": "none"}, "notes_on_the_results": {"notes": ["The Born charges, as means over directions and each element's atoms, are 1.09 for Ag, 2.61 for Hg, 3.02 for Ge and −1.86 for S. A line's dipole needn't follow from the mean Born charges, since their principal values run from −3.38 to −0.92 for S."]}, "run_times": {"this_property": ["r²SCAN DFPT Γ-point phonons, permittivity and Born charges with their ground state (28 atoms, 45 k-points, 144-point k-mesh for the density and further k-points of its own for the field's response): 14 min on 16 vCPUs (AMD EPYC).", "r²SCAN DFPT Γ-point phonons with their ground state (28 atoms, 162 k-points): 23 min on 16 vCPUs (AMD EPYC).", "Together these used 9.9 vCPU-hours."]}}